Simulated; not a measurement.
{"formula": "Fe3RuRh12", "space_group": "P4/mmm", "property": "plasma frequency and Fermi velocity", "method": {"name": "r²SCAN", "program": "The DFT code and BoltzTraP2 26.3.1", "known_error": "In our tests on 28 metals, its plasma frequencies missed the measured ones by 13% in the median and were mostly too high, most of all in the magnets Fe and FeSn, at 1.7 and 2.6 times the measured."}, "notes": ["BoltzTraP2 interpolated the bands from 1586 irreducible k-points. The sums over the Fermi surface are at 300 K, without spin–orbit coupling. The plasma frequency is Drude's, unscreened. All electrons are taken to have one mean free path λ, which isn't calculated. Correlations that make electrons heavier are left out.", "These are the figures of the magnetic order that is given, and can change much with that order.", "The remaining notes are on the crystal's structure and ground state.", "r²SCAN puts the magnetic metals Cr, Fe and Co too low in energy beside many of their compounds, so one that has been made can seem unstable, most of all where that element is among its competing phases.", "r²SCAN can give a metal moments that are too large, or that the real one lacks, and can choose the wrong order."], "caution": "The crystal's structure or ground state is in some doubt; see the notes after the results.", "structure": {"cell": {"a": 3.781, "c": 15.142}, "sites": [["Fe", "1a", 0, 0, 0], ["Fe", "2g", 0, 0, 0.2467], ["Ru", "1b", 0, 0, 0.5], ["Rh", "1c", 0.5, 0.5, 0], ["Rh", "1d", 0.5, 0.5, 0.5], ["Rh", "2h", 0.5, 0.5, 0.2501], ["Rh", "4i", 0, 0.5, 0.1249], ["Rh", "4i", 0, 0.5, 0.3754]], "relaxed_in": "r²SCAN", "starting_structure": "a calculated one from the Alexandria database"}, "values": {"plasma_frequency_eV": 4.48, "rms_fermi_velocity_1e5_m_per_s": 3.57, "resistivity_times_mean_free_path_1e-16_ohm_m2": 9.57, "lowest_plasma_frequency_eV": 3.24, "highest_plasma_frequency_eV": 4.98, "resistivity_times_mean_free_path_along_best_axis_1e-16_ohm_m2": 7.77, "resistivity_times_mean_free_path_along_worst_axis_1e-16_ohm_m2": 17.8, "spin_polarisation_of_current_percent": -4}, "ground_state": {"method": "r²SCAN", "program": "dft", "energy_above_hull_meV_per_atom": 19, "magnetic_order": "ferrimagnetic", "kind_of_order_is_decided_in_this_method": false}, "notes_on_the_results": {"notes": ["The plasma frequency is 4.98 eV in the ab plane and 3.24 along c, with a root mean square of 4.48.", "The resistivity times λ is 7.77 × 10⁻¹⁶ Ω m² in the ab plane and 17.8 along c, with a harmonic mean of 9.57.", "The mean plasma frequency is 3.10 eV for the majority spin and 3.23 eV for the minority spin, which add in squares. In these sums the two spins have 0.40 and 0.41 states per eV and atom, with root-mean-square velocities of 3.52 and 3.62 × 10⁵ m/s. With one relaxation time, the current's spin polarisation is 4%, in favour of the minority spin.", "The remaining notes are on the crystal's structure and ground state.", "The magnetic order is undecided, since most of the net moment is that of Fe spins, alone or in chains or layers, on which the other spins' couplings largely cancel, and no order was obtained that differs only in that these alternate."]}, "run_times": {"this_property": ["r²SCAN single point with band energies, 20 runs (16 atoms, 1,296 k-points, spin-polarised): from 86 s (bands at 98 k-points) to 3.6 min (bands at 265 k-points) on 16 vCPUs, summing to 45 min.", "BoltzTraP2, band interpolation and Boltzmann transport, 5 runs (16 atoms, 39 bands): from 4 s (45 irreducible k-points) to 26 s (1,586 irreducible k-points) on 4 vCPUs (AMD EPYC), summing to 48 s.", "Together these used 12 vCPU-hours."]}}